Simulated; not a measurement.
{"material": "amorphous Zr₀.₆Si₀.₄O₂ on monolayer WSe₂", "family": "amorphous insulators on monolayer channels", "design": {"channel": "WSe2", "host": "Zr", "guest": "Si", "share": 0.4, "nitrogen": 0}, "what": "one periodic stack of amorphous Zr₀.₆Si₀.₄O₂ and monolayer WSe₂, with two interfaces", "formula": "W12Zr25H8O88Se24Si17", "method": "A stack is periodic, with one perfect trigonal prismatic sheet of 12 formula units between the two faces of a film of the insulator. The film was melted and quenched alone by the learned potential PET-MAD, with every mass set to 25 u, and four hydrogens on each face, which extra anions balance (two H₂O in an oxide). Restraints kept it within 21 Å, the anions apart, and each hydrogen on an anion near its face. That potential, with D3's dispersion, laid the sheet on the film and set the stack's height. Then r²SCAN+rVV10 relaxed its atoms for up to about eight steps at Γ, and r²SCAN at one other k-point lined up the sheet and the film's middle by the potentials at their atoms. The insulator's edges are medians over 6 cells of the glass alone, which PET-MAD quenched and r²SCAN relaxed. They are from PBE0 with 1/ε∞ of exact exchange, in one snapshot of PET-MAD's zero-point and 300 K vibrations. The sheet is cut from the 2H crystal, as r²SCAN+rVV10 relaxes that. Its edges are the free sheet's in HSE06, each moved as spin–orbit coupling moves r²SCAN's. The code is our DFT code, but for the crystal, the spin–orbit shifts and the glass's ε∞, which are VASP's.", "check_against_measurements": {"summary": "This method failed its check, against 20 barriers for holes by photoemission on MoS₂ and WS₂ of one or more layers. A change of insulator was 1.31 eV off (root mean square), where 0.5 was allowed and predicting no change gives 1.28. The values were 1.0 eV off, and the worst, one each of TiO₂ and ZnO, 2.5 eV. Three changes of channel on silica were 0.95 eV off, against 0.57. Six conduction edges by internal photoemission were from 0.4 eV too low to 1.4 eV too high. These figures are from before hydrogen was tethered to the anions in the melt. The channel's gap, which the barrier for electrons subtracts, is unchecked, as are the density, the permittivity and the bonds.", "properties": {}}, "caveats": ["The barriers rest on the dipoles of the film's faces, which the potential and the assumed amount of hydrogen set, and the standard errors leave that out. The potential feels no long-range field, and nothing keeps a film unpolarised. So a stack's barriers are for the film's middle, between faces whose own can differ by 2 eV. An insulator that is grown on a sheet may meet it quite differently, and its screening of the sheet's gap isn't included.", "A stack has a gap if r²SCAN gives it over 0.3 eV at its one k-point. The others are averaged in, and the mean is unsound if they are the majority.", "By our own rule, a cell is partly crystallised if its cations' strongest Bragg peak is over half a perfect crystal's. Glassy ones have 0.15 to 0.4 of it, and some lie between.", "The hybrid's gaps of these glasses can miss those of real films by about 2 eV either way. Silica's is 9.9 eV against a measured 8.9 (Afanas'ev and Stesmans, 2000).", "The quick quench leaves defects in some films, such as molecules of water, or silicon with under four anions."], "this_stack": {"electron_barrier_ev": 1.2, "hole_barrier_ev": 3.762, "r2scan_gap_at_one_k_point_ev": 2.252}, "mean_of_all_stacks": {"electron_barrier_ev": 1.179, "hole_barrier_ev": 3.785, "percent_with_a_gap": 100.0}, "partly_crystallised": false, "strongest_bragg_peak_of_the_cations": 0.258, "closest_pair_across_without_hydrogen": {"atoms": "Se–O", "angstrom": 2.95}, "hydrogens_on_no_anion": 0, "oxygens_with_two_or_more_hydrogens": 1, "silicons_with_under_four_anions": 0, "quench_ps": 13.8, "structure_from_learned_potential": {"lattice_angstrom": [[11.424, 0.0, 0.0], [-5.712, 9.894, 0.0], [0.0, 0.0, 24.684]], "sites_fractional": [["W", 0.1676, 0.6785, 0.068], ["Se", 0.8353, 0.3465, 0.999], ["Se", 0.8356, 0.3483, 0.1329], ["W", 0.334, 0.0125, 0.0678], ["Se", 0.0026, 0.6805, 0.0002], ["Se", 0.0008, 0.6794, 0.1349], ["W", 0.1679, 0.1786, 0.0671], ["Se", 0.8352, 0.8454, 0.9997], ["Se", 0.8348, 0.8465, 0.1345], ["W", 0.3355, 0.5136, 0.0675], ["Se", 0.002, 0.1791, 0.9996], ["Se", 0.001, 0.1796, 0.134], ["W", 0.503, 0.8459, 0.0674], ["Se", 0.1693, 0.5138, 0.9999], ["Se", 0.168, 0.5118, 0.1349], ["W", 0.5023, 0.3463, 0.0673], ["Se", 0.1686, 0.012, 0.0], ["Se", 0.1678, 0.0134, 0.1347], ["W", 0.6687, 0.6793, 0.0673], ["Se", 0.3351, 0.3464, 0.0005], ["Se", 0.3349, 0.3457, 0.1344], ["W", 0.8347, 0.0122, 0.0668], ["Se", 0.5026, 0.6793, 0.0002], ["Se", 0.5024, 0.6795, 0.135], ["W", 0.6695, 0.1797, 0.0669], ["Se", 0.3344, 0.8451, 0.001], ["Se", 0.3362, 0.8463, 0.1349], ["W", 0.8351, 0.5138, 0.0665], ["Se", 0.5016, 0.1777, 0.0006], ["Se", 0.5025, 0.1799, 0.1343], ["W", 0.0016, 0.8463, 0.0675], ["Se", 0.6679, 0.5126, 0.9993], ["Se", 0.6687, 0.5126, 0.1345], ["W", 0.002, 0.3469, 0.0667], ["Se", 0.6682, 0.0122, 0.9995], ["Se", 0.6697, 0.0136, 0.1343], ["Zr", 0.3705, 0.669, 0.3477], ["Zr", 0.9138, 0.785, 0.595], ["Zr", 0.2741, 0.2609, 0.8181], ["O", 0.0246, 0.8191, 0.799], ["Zr", 0.7036, 0.4969, 0.6648], ["O", 0.8666, 0.7842, 0.509], ["O", 0.5881, 0.1817, 0.8574], ["O", 0.3707, 0.132, 0.8003], ["O", 0.5221, 0.6115, 0.4953], ["O", 0.8255, 0.2427, 0.2382], ["O", 0.9044, 0.9508, 0.6059], ["Si", 0.1985, 0.5545, 0.5982], ["Si", 0.2172, 0.8327, 0.4332], ["Si", 0.7049, 0.8816, 0.7869], ["O", 0.6947, 0.0048, 0.8112], ["O", 0.8967, 0.4598, 0.6555], ["O", 0.4452, 0.3628, 0.3071], ["O", 0.0304, 0.5895, 0.7438], ["O", 0.2279, 0.961, 0.4027], ["O", 0.7022, 0.6026, 0.5757], ["O", 0.051, 0.4261, 0.5853], ["O", 0.9953, 0.0235, 0.4563], ["O", 0.877, 0.1647, 0.6295], ["Zr", 0.0801, 0.3466, 0.5094], ["Zr", 0.0501, 0.5059, 0.397], ["O", 0.4805, 0.9745, 0.3619], ["Zr", 0.4911, 0.5368, 0.5804], ["O", 0.1915, 0.4999, 0.355], ["O", 0.8509, 0.6863, 0.6624], ["O", 0.0625, 0.6695, 0.8732], ["O", 0.8466, 0.4725, 0.4457], ["O", 0.9163, 0.5056, 0.3455], ["O", 0.3813, 0.227, 0.8876], ["O", 0.7749, 0.4742, 0.7403], ["O", 0.4814, 0.7687, 0.422], ["Zr", 0.4014, 0.034, 0.7378], ["O", 0.8786, 0.3122, 0.7473], ["O", 0.2224, 0.586, 0.6615], ["Si", 0.8711, 0.871, 0.4563], ["O", 0.5614, 0.0796, 0.2506], ["Si", 0.0862, 0.6493, 0.5224], ["O", 0.9223, 0.8623, 0.2732], ["Zr", 0.5006, 0.9837, 0.5258], ["Zr", 0.664, 0.9804, 0.3827], ["O", 0.857, 0.9107, 0.7911], ["O", 0.3031, 0.8747, 0.6769], ["Si", 0.336, 0.2296, 0.3414], ["Zr", 0.2427, 0.688, 0.7277], ["Si", 0.0142, 0.9521, 0.7876], ["O", 0.9444, 0.6155, 0.5505], ["Zr", 0.0471, 0.1678, 0.4004], ["O", 0.2591, 0.2578, 0.7376], ["O", 0.218, 0.6152, 0.8041], ["O", 0.2052, 0.6878, 0.568], ["O", 0.8773, 0.2851, 0.5193], ["O", 0.1172, 0.8811, 0.6082], ["Si", 0.265, 0.9564, 0.6311], ["O", 0.1822, 0.1966, 0.3419], ["O", 0.9853, 0.299, 0.4242], ["O", 0.6494, 0.8441, 0.7247], ["Si", 0.4295, 0.1217, 0.8609], ["O", 0.3856, 0.0326, 0.587], ["O", 0.658, 0.3055, 0.6358], ["O", 0.4975, 0.1671, 0.4922], ["Zr", 0.7343, 0.4536, 0.3718], ["O", 0.6739, 0.3245, 0.2925], ["O", 0.231, 0.3924, 0.8491], ["Zr", 0.258, 0.7782, 0.8594], ["O", 0.6466, 0.1478, 0.5622], ["O", 0.3317, 0.8643, 0.7808], ["O", 0.751, 0.606, 0.8294], ["Zr", 0.7341, 0.1992, 0.8029], ["O", 0.7198, 0.8618, 0.455], ["O", 0.5352, 0.8302, 0.5291], ["Zr", 0.7191, 0.2646, 0.4758], ["O", 0.5053, 0.4028, 0.6319], ["O", 0.4751, 0.4707, 0.8184], ["O", 0.6998, 0.3841, 0.5351], ["O", 0.1144, 0.1714, 0.6466], ["O", 0.2066, 0.913, 0.249], ["O", 0.2939, 0.0893, 0.6735], ["O", 0.4457, 0.595, 0.2876], ["O", 0.3741, 0.7085, 0.8869], ["O", 0.042, 0.1838, 0.5502], ["Zr", 0.771, 0.5692, 0.4993], ["O", 0.3769, 0.1187, 0.3245], ["Zr", 0.4211, 0.4159, 0.4532], ["O", 0.2949, 0.5074, 0.5676], ["O", 0.3624, 0.9102, 0.4657], ["O", 0.5903, 0.1293, 0.7427], ["Zr", 0.4357, 0.0912, 0.4123], ["O", 0.1078, 0.7703, 0.4818], ["Si", 0.8985, 0.4489, 0.72], ["O", 0.4061, 0.6452, 0.7427], ["Zr", 0.3654, 0.583, 0.8299], ["O", 0.2142, 0.3261, 0.4571], ["O", 0.8785, 0.2084, 0.87], ["O", 0.636, 0.4939, 0.4379], ["Si", 0.5592, 0.7629, 0.4754], ["O", 0.7393, 0.1439, 0.3342], ["O", 0.3423, 0.9732, 0.8851], ["O", 0.6086, 0.7295, 0.8183], ["O", 0.3425, 0.7696, 0.2888], ["Si", 0.6217, 0.5931, 0.8005], ["O", 0.87, 0.015, 0.3663], ["O", 0.8675, 0.78, 0.4044], ["Zr", 0.8315, 0.2967, 0.6004], ["O", 0.0694, 0.9997, 0.726], ["Zr", 0.3821, 0.9549, 0.2868], ["O", 0.4446, 0.526, 0.3837], ["O", 0.1031, 0.0827, 0.8264], ["O", 0.097, 0.5373, 0.4837], ["O", 0.2021, 0.7121, 0.3945], ["O", 0.6358, 0.2632, 0.3993], ["O", 0.6299, 0.8253, 0.3338], ["Si", 0.5455, 0.6873, 0.7078], ["O", 0.4442, 0.3656, 0.5317], ["Si", 0.6984, 0.1913, 0.2801], ["O", 0.8313, 0.4044, 0.8414], ["Zr", 0.8003, 0.8159, 0.3341], ["O", 0.6717, 0.5875, 0.3277], ["O", 0.3878, 0.2535, 0.4054], ["Si", 0.5052, 0.5221, 0.3236], ["O", 0.6152, 0.5967, 0.7325], ["Si", 0.9791, 0.1138, 0.6076], ["Si", 0.1803, 0.1356, 0.6955], ["Zr", 0.9288, 0.6175, 0.8138], ["O", 0.6365, 0.0586, 0.4567], ["Zr", 0.5208, 0.2581, 0.5748], ["O", 0.5239, 0.6607, 0.645], ["H", 0.1533, 0.821, 0.2367], ["H", 0.5823, 0.3034, 0.2839], ["H", 0.9123, 0.2844, 0.2555], ["H", 0.0171, 0.8937, 0.2662], ["H", 0.8943, 0.1369, 0.8814], ["H", 0.9501, 0.2936, 0.8834], ["H", 0.3955, 0.2583, 0.9248], ["H", 0.7682, 0.3927, 0.8697]]}, "structure_after_r2scan": {"lattice_angstrom": [[11.424, 0.0, 0.0], [-5.712, 9.894, 0.0], [0.0, 0.0, 24.684]], "sites_fractional": [["W", 0.188, 0.7201, 0.0697], ["Se", 0.8559, 0.3886, 0.0006], ["Se", 0.8566, 0.3906, 0.1351], ["W", 0.3546, 0.0542, 0.0694], ["Se", 0.0232, 0.7231, 0.0016], ["Se", 0.0208, 0.7209, 0.1368], ["W", 0.189, 0.2209, 0.0685], ["Se", 0.8562, 0.8878, 0.001], ["Se", 0.8552, 0.8888, 0.1365], ["W", 0.3562, 0.5556, 0.0688], ["Se", 0.0227, 0.2212, 0.0006], ["Se", 0.0223, 0.2214, 0.1361], ["W", 0.5234, 0.8877, 0.0689], ["Se", 0.1892, 0.5554, 0.0011], ["Se", 0.1889, 0.5535, 0.1369], ["W", 0.5229, 0.3888, 0.0687], ["Se", 0.1889, 0.0539, 0.001], ["Se", 0.189, 0.056, 0.1371], ["W", 0.6889, 0.7214, 0.0688], ["Se", 0.3557, 0.3886, 0.001], ["Se", 0.3558, 0.3882, 0.1363], ["W", 0.8555, 0.0547, 0.0683], ["Se", 0.5233, 0.7216, 0.001], ["Se", 0.5227, 0.7213, 0.1369], ["W", 0.6901, 0.2211, 0.0687], ["Se", 0.3546, 0.8861, 0.0026], ["Se", 0.3565, 0.8877, 0.1369], ["W", 0.8554, 0.5558, 0.0681], ["Se", 0.5225, 0.2201, 0.0021], ["Se", 0.5233, 0.2222, 0.1365], ["W", 0.0229, 0.8892, 0.0693], ["Se", 0.6887, 0.5552, 0.0006], ["Se", 0.6892, 0.5549, 0.1365], ["W", 0.023, 0.3885, 0.0683], ["Se", 0.6887, 0.0541, 0.0006], ["Se", 0.6901, 0.0545, 0.1362], ["Zr", 0.3616, 0.6557, 0.3472], ["Zr", 0.9043, 0.7729, 0.5954], ["Zr", 0.2762, 0.2539, 0.8178], ["O", 0.0239, 0.811, 0.8004], ["Zr", 0.6941, 0.4859, 0.6648], ["O", 0.8535, 0.7697, 0.5093], ["O", 0.5936, 0.1781, 0.8562], ["O", 0.3736, 0.1264, 0.7994], ["O", 0.5148, 0.5987, 0.4958], ["O", 0.8168, 0.2482, 0.239], ["O", 0.8968, 0.9398, 0.6065], ["Si", 0.189, 0.5413, 0.5989], ["Si", 0.2072, 0.8205, 0.4336], ["Si", 0.7037, 0.8732, 0.7875], ["O", 0.6904, 0.995, 0.8115], ["O", 0.8854, 0.4536, 0.6533], ["O", 0.4366, 0.3477, 0.3089], ["O", 0.0236, 0.5802, 0.7427], ["O", 0.2196, 0.9496, 0.4032], ["O", 0.6938, 0.588, 0.5769], ["O", 0.0416, 0.4128, 0.5858], ["O", 0.9847, 0.0101, 0.4567], ["O", 0.8688, 0.1536, 0.6302], ["Zr", 0.0696, 0.3321, 0.5095], ["Zr", 0.0402, 0.4913, 0.3969], ["O", 0.47, 0.9582, 0.3613], ["Zr", 0.4834, 0.526, 0.5811], ["O", 0.1822, 0.4863, 0.3556], ["O", 0.84, 0.6768, 0.6634], ["O", 0.06, 0.6622, 0.8739], ["O", 0.8374, 0.4598, 0.4459], ["O", 0.9039, 0.4848, 0.3451], ["O", 0.3871, 0.2242, 0.8871], ["O", 0.7673, 0.4626, 0.7399], ["O", 0.4688, 0.7524, 0.4222], ["Zr", 0.4, 0.0261, 0.7371], ["O", 0.8721, 0.3027, 0.7421], ["O", 0.2129, 0.5731, 0.6624], ["Si", 0.8603, 0.8573, 0.4564], ["O", 0.5527, 0.0676, 0.2503], ["Si", 0.0767, 0.6362, 0.5226], ["O", 0.9112, 0.8408, 0.2731], ["Zr", 0.4911, 0.9699, 0.5262], ["Zr", 0.6549, 0.9677, 0.3813], ["O", 0.8575, 0.9061, 0.7921], ["O", 0.2961, 0.8636, 0.6766], ["Si", 0.3273, 0.2137, 0.3424], ["Zr", 0.2366, 0.6793, 0.7277], ["Si", 0.0139, 0.9436, 0.7883], ["O", 0.9348, 0.6026, 0.5506], ["Zr", 0.0357, 0.1524, 0.3997], ["O", 0.2595, 0.2483, 0.7373], ["O", 0.2124, 0.6082, 0.8041], ["O", 0.1954, 0.6742, 0.5684], ["O", 0.867, 0.2692, 0.5201], ["O", 0.1075, 0.8679, 0.6086], ["Si", 0.256, 0.9436, 0.631], ["O", 0.1732, 0.1796, 0.3424], ["O", 0.975, 0.2842, 0.4249], ["O", 0.6496, 0.8348, 0.725], ["Si", 0.4349, 0.1189, 0.8601], ["O", 0.3755, 0.0183, 0.5864], ["O", 0.6456, 0.29, 0.6366], ["O", 0.4896, 0.1543, 0.4928], ["Zr", 0.7238, 0.4393, 0.3716], ["O", 0.654, 0.3074, 0.2955], ["O", 0.2222, 0.3818, 0.8437], ["Zr", 0.2553, 0.7737, 0.8601], ["O", 0.6376, 0.1339, 0.5625], ["O", 0.3268, 0.8563, 0.7803], ["O", 0.7481, 0.5957, 0.829], ["Zr", 0.737, 0.1915, 0.8016], ["O", 0.7094, 0.8491, 0.4544], ["O", 0.5269, 0.8173, 0.5288], ["Zr", 0.7105, 0.2517, 0.4762], ["O", 0.4961, 0.3919, 0.6326], ["O", 0.4709, 0.463, 0.8199], ["O", 0.6915, 0.3704, 0.536], ["O", 0.1057, 0.1609, 0.6484], ["O", 0.1907, 0.8952, 0.2536], ["O", 0.2885, 0.0796, 0.6719], ["O", 0.4348, 0.5789, 0.2883], ["O", 0.3703, 0.7012, 0.886], ["O", 0.0363, 0.1727, 0.5514], ["Zr", 0.761, 0.5547, 0.4997], ["O", 0.3728, 0.1062, 0.3255], ["Zr", 0.4099, 0.4002, 0.4536], ["O", 0.2873, 0.4961, 0.5687], ["O", 0.3536, 0.8964, 0.4655], ["O", 0.5882, 0.1172, 0.7425], ["Zr", 0.4295, 0.0767, 0.4122], ["O", 0.099, 0.759, 0.4828], ["Si", 0.8918, 0.4415, 0.7178], ["O", 0.4029, 0.6395, 0.7429], ["Zr", 0.3596, 0.5748, 0.8298], ["O", 0.2041, 0.3122, 0.4576], ["O", 0.9198, 0.2105, 0.8475], ["O", 0.6252, 0.4767, 0.4389], ["Si", 0.5493, 0.749, 0.475], ["O", 0.73, 0.1314, 0.3333], ["O", 0.3446, 0.9701, 0.8836], ["O", 0.607, 0.7215, 0.8186], ["O", 0.333, 0.7555, 0.2887], ["Si", 0.618, 0.584, 0.8014], ["O", 0.8606, 0.0004, 0.366], ["O", 0.8569, 0.7655, 0.4048], ["Zr", 0.8208, 0.2839, 0.6009], ["O", 0.0688, 0.9892, 0.7265], ["Zr", 0.3723, 0.9408, 0.2855], ["O", 0.4344, 0.5107, 0.3845], ["O", 0.1044, 0.0763, 0.8264], ["O", 0.0868, 0.5236, 0.4841], ["O", 0.1877, 0.6981, 0.395], ["O", 0.6271, 0.2498, 0.4002], ["O", 0.6196, 0.8103, 0.3345], ["Si", 0.5423, 0.6789, 0.7084], ["O", 0.4355, 0.3532, 0.5325], ["Si", 0.6879, 0.1817, 0.2799], ["O", 0.8469, 0.3967, 0.8394], ["Zr", 0.7904, 0.8006, 0.3338], ["O", 0.6615, 0.5736, 0.3292], ["O", 0.3782, 0.2378, 0.4065], ["Si", 0.4951, 0.5071, 0.3244], ["O", 0.6081, 0.5854, 0.7333], ["Si", 0.9714, 0.103, 0.6088], ["Si", 0.177, 0.1256, 0.6957], ["Zr", 0.9268, 0.6082, 0.8146], ["O", 0.6241, 0.0453, 0.4554], ["Zr", 0.5105, 0.2437, 0.5749], ["O", 0.5192, 0.6516, 0.6454], ["H", 0.1397, 0.8025, 0.2414], ["H", 0.5579, 0.2776, 0.291], ["H", 0.9, 0.3156, 0.2553], ["H", 0.0069, 0.8732, 0.2667], ["H", 0.9447, 0.1413, 0.8508], ["H", 0.0035, 0.2969, 0.8467], ["H", 0.431, 0.2797, 0.9186], ["H", 0.8309, 0.3856, 0.8782]]}, "definitions": "The barrier for holes is the channel's valence edge less the insulator's, and that for electrons is the insulator's conduction edge less the channel's. By our own rule, the glass's valence edge passes over one filled level for every 20 anions, which in oxides usually puts it 0.2 to 0.7 eV under the highest, and with nitrogen can put it further. Its conduction edge passes over up to as many empty levels that are spread over fewer than ten atoms.", "run_times": ["r²SCAN and HSE06 on the channel in our DFT code, 2 runs (3 to 12 atoms): 24 to 45 s each on 16 vCPUs (AMD EPYC, Intel Xeon).", "melt, quench and vibrations of the glass with PET-MAD, 6 runs (105 atoms): 1,181 to 1,304 s each on 4 vCPUs (Intel Xeon).", "r²SCAN relaxation of the glass in our DFT code, 6 runs (105 atoms): 92 to 478 s each on 16 vCPUs (AMD EPYC, Intel Xeon).", "levels of the glass in our DFT code, once with HSE06 and twice with dielectric-dependent PBE0, 6 runs (105 atoms): 206 to 408 s each on 16 vCPUs (AMD EPYC, Intel Xeon).", "melt and quench of the film with PET-MAD, 16 runs (138 atoms): 1,453 to 2,209 s each on 4 vCPUs (AMD EPYC, Intel Xeon).", "relaxation of the sheet on the film with PET-MAD and D3, 16 runs (174 atoms): 451 to 683 s each on 4 vCPUs (AMD EPYC).", "r²SCAN+rVV10 relaxation of the stack in our DFT code, 16 runs (174 atoms): 61 to 238 s each on 16 vCPUs (AMD EPYC, Intel Xeon)."]}